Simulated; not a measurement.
{"formula": "Lu(OH)2Br", "space_group": "Pnma", "property": "spin–orbit splittings at the band edges", "method": {"name": "r²SCAN with spin–orbit coupling", "program": "dft", "known_error": "In our tests on 11 semiconductors with no atom heavier than tellurium, r²SCAN's split-off energies were typically 5% under the measured ones (in Carrier and Wei, arXiv:cond-mat/0403409), while its gaps are usually too narrow, and its spin splittings have had only one test against measurement (Sakano et al., arXiv:1205.3005)."}, "notes": ["The bands, and so the gap, were made self-consistent with spin–orbit coupling, with no atom moved.", "The crystal has an inversion, which with time reversal keeps every level twofold, so no band's spins are split.", "r²SCAN puts lutetium's filled 4f level too high, so it may form the valence top here or mix into it, where a real crystal's doesn't.", "The remaining notes are on the crystal's structure and ground state.", "The gap in r²SCAN+rVV10 is typically 20 to 30% too narrow, by our tests."], "values": {"r²SCAN_gap_without_the_coupling_eV": 4.59, "r²SCAN_gap_with_the_coupling_eV": 4.43, "valence_top_at": "Γ", "conduction_bottom_at": "Γ", "valence_spin_splitting_meV": 0, "valence_spin_splitting_coefficient_α_eV_Å": 0, "conduction_spin_splitting_meV": 0, "conduction_spin_splitting_coefficient_α_eV_Å": 0}, "structure": {"cell": {"a": 13.178, "b": 3.564, "c": 6.178}, "sites": [["Lu", "4c", 0.0497, 0.25, 0.2494], ["O", "4c", 0.0426, 0.25, 0.6312], ["O", "4c", 0.4236, 0.25, 0.5009], ["H", "4c", 0.1113, 0.25, 0.6879], ["H", "4c", 0.3535, 0.25, 0.4527], ["Br", "4c", 0.2884, 0.25, 0.8973]], "relaxed_in": "r²SCAN+rVV10", "starting_structure": "a guess, made by putting other elements into another crystal's structure, and relaxing or resizing it with learned potentials"}, "ground_state": {"method": "r²SCAN+rVV10", "program": "dft", "energy_above_hull_meV_per_atom": 0, "magnetic_order": "none"}, "notes_on_the_results": {"notes": ["Without the coupling, neither edge is a threefold level that lies clear of the other bands, so no split-off energy is given."]}, "run_times": {"this_property": ["r²SCAN single point (24 atoms, 30 k-points): 33 s on 4 vCPUs (Intel Xeon).", "r²SCAN single point (24 atoms, 140 k-points): 11 s on 16 vCPUs (Intel Xeon).", "r²SCAN single point with band energies (24 atoms, 30 k-points, bands at 66 k-points): 17 s on 16 vCPUs (Intel Xeon).", "r²SCAN single point with band energies (24 atoms, 30 k-points, bands at 4 k-points): 24 s on 4 vCPUs (Intel Xeon).", "r²SCAN+SOC single point with band energies (24 atoms, 30 k-points, with a search for the band edges over many further k-points): 27 s on 16 vCPUs (Intel Xeon).", "Together these used 18 vCPU-minutes."]}}